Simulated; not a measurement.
{"series": "Sb on Ti's site in different crystals", "what_changes": "the host, in order of its band gap", "about": "These values are gathered from the members' own records, and the series may have further members that aren't given here. A pair of members is compared in the methods that have both. The methods disagree on it if two put it in opposite orders, each by more than any stated margin, and it's otherwise too close to tell if one is within that margin. Signs are counted likewise. A percentage is null where the mean size is within the margin. Agreement between methods doesn't show that they're right.", "quantities": [{"quantity": "the donor level, at which it stops being positive, in eV below the conduction-band bottom", "methods_and_checks": ["Each member is one guest atom in a supercell at one k-point, corrected for the cell's size, and usually by a larger cell in r²SCAN, which in narrow gaps has four. With VASP its structures were searched for in PBEsol and relaxed in r²SCAN, with rVV10 where that is named. The hybrids HSE06 and DD-RSH-CAM, in our DFT code, start mainly from those and from each other's, and r²SCAN's levels are set against HSE06's band edges, so the three aren't independent. Spin–orbit coupling is left out. Where an element has several sites, members may be on different ones. A value that isn't settled is left out, and the members' own records have further doubts. On 104 measured levels r²SCAN was 14% of the gap off on average, which passed our mark. It missed on 3d metals on a site and in Ge. On 105 measured levels HSE06 was 13% of the gap off on average, which passed our mark. It missed on 3d metals on a site, on interstitials and in Ge. On 98 measured levels DD-RSH-CAM was 16% of the gap off on average, which passed our mark. It missed on 3d metals on a site, on interstitials, in Ge, on single acceptors, on interstitial hydrogen and on 3d metals. The tests of the method as it's run here weren't blind: the calculation, and our rules for which values count, were refined after results on those cases had been seen, though nothing was fitted to them. In earlier blind tests against measurement, all three passed our mark on hydrogen and missed it on single donors, and r²SCAN passed it on 3d metals and missed it on single acceptors. A level in the gap is never negative, so the tally of signs says nothing here."], "members": [{"member": "PbTiO3 (P4mm)", "note": "It is (+1/−1) in each method.", "r²SCAN": 0.72, "HSE06": 0.74, "DD-RSH-CAM": 1.23}, {"member": "TiO2 (P4_2/mnm)", "note": "It rests on a trapped carrier's orbital in r²SCAN.", "r²SCAN": 0.21, "HSE06": 0.27, "DD-RSH-CAM": 0.75}, {"member": "BaTiO3 (P4mm)", "note": "A hydrogen-like model gives it in r²SCAN. The host is probably unstable at 0 K.", "r²SCAN": 0.0, "HSE06": 0.19, "DD-RSH-CAM": 0.91}, {"member": "SrTiO3 (Pm-3m)", "note": "A hydrogen-like model gives it in r²SCAN and HSE06. The host is probably unstable at 0 K.", "r²SCAN": 0.0, "HSE06": 0.0, "DD-RSH-CAM": 0.26}, {"member": "TiO2 (I4_1/amd)", "note": "It is (+1/−1) in DD-RSH-CAM. A hydrogen-like model gives it in r²SCAN and HSE06.", "r²SCAN": 0.0, "HSE06": 0.0, "DD-RSH-CAM": 0.02}, {"member": "BaTiO3 (R3m)", "note": "It isn't settled in r²SCAN.", "HSE06": 0.66, "DD-RSH-CAM": 1.41}, {"member": "Pb2ZrTiO6 (R3m)", "note": "It isn't settled in r²SCAN and HSE06.", "DD-RSH-CAM": 1.16}], "agreement": {"margin": 0.05, "all methods": {"on_each_member's_sign": {"agree": 3, "disagree": 0, "too_close_to_tell": 3}, "on_each_pair's_order": {"agree": 10, "disagree": 2, "too_close_to_tell": 3}}, "HSE06 against DD-RSH-CAM": {"on_each_member's_sign": {"agree": 4, "disagree": 0, "too_close_to_tell": 2}, "on_each_pair's_order": {"agree": 12, "disagree": 2, "too_close_to_tell": 1}, "mean_difference": -0.453, "mean_absolute_difference_as_percent_of_the_mean_size": 59.4, "mean_absolute_difference_in_changes_between_members_as_percent_of_their_mean_size": 50.3}, "r²SCAN against DD-RSH-CAM": {"on_each_member's_sign": {"agree": 2, "disagree": 0, "too_close_to_tell": 3}, "on_each_pair's_order": {"agree": 6, "disagree": 1, "too_close_to_tell": 3}, "mean_difference": -0.448, "mean_absolute_difference_as_percent_of_the_mean_size": 70.7, "mean_absolute_difference_in_changes_between_members_as_percent_of_their_mean_size": 67.1}}}, {"quantity": "the acceptor level, at which it turns negative, in eV above the valence-band top", "methods_and_checks": ["Each member is one guest atom in a supercell at one k-point, corrected for the cell's size, and usually by a larger cell in r²SCAN, which in narrow gaps has four. With VASP its structures were searched for in PBEsol and relaxed in r²SCAN, with rVV10 where that is named. The hybrids HSE06 and DD-RSH-CAM, in our DFT code, start mainly from those and from each other's, and r²SCAN's levels are set against HSE06's band edges, so the three aren't independent. Spin–orbit coupling is left out. Where an element has several sites, members may be on different ones. A value that isn't settled is left out, and the members' own records have further doubts. On 104 measured levels r²SCAN was 14% of the gap off on average, which passed our mark. It missed on 3d metals on a site and in Ge. On 105 measured levels HSE06 was 13% of the gap off on average, which passed our mark. It missed on 3d metals on a site, on interstitials and in Ge. On 98 measured levels DD-RSH-CAM was 16% of the gap off on average, which passed our mark. It missed on 3d metals on a site, on interstitials, in Ge, on single acceptors, on interstitial hydrogen and on 3d metals. The tests of the method as it's run here weren't blind: the calculation, and our rules for which values count, were refined after results on those cases had been seen, though nothing was fitted to them. In earlier blind tests against measurement, all three passed our mark on hydrogen and missed it on single donors, and r²SCAN passed it on 3d metals and missed it on single acceptors. A level in the gap is never negative, so the tally of signs says nothing here."], "members": [{"member": "PbTiO3 (P4mm)", "note": "It is (+1/−1) in each method.", "r²SCAN": 2.33, "HSE06": 2.37, "DD-RSH-CAM": 2.63}, {"member": "TiO2 (P4_2/mnm)", "note": "None is counted, though there may be one, in each method."}, {"member": "BaTiO3 (P4mm)", "note": "None was found in r²SCAN. The host is probably unstable at 0 K.", "HSE06": 3.29, "DD-RSH-CAM": 4.08}, {"member": "SrTiO3 (Pm-3m)", "note": "None was found in each method. The host is probably unstable at 0 K."}, {"member": "TiO2 (I4_1/amd)", "note": "It is (+1/−1) in DD-RSH-CAM. None was found in r²SCAN and HSE06.", "DD-RSH-CAM": 4.64}], "agreement": {"margin": 0.05, "all methods": {"on_each_member's_sign": {"agree": 2, "disagree": 0}, "on_each_pair's_order": {"agree": 1, "disagree": 0}}, "HSE06 against DD-RSH-CAM": {"on_each_member's_sign": {"agree": 2, "disagree": 0}, "on_each_pair's_order": {"agree": 1, "disagree": 0}, "mean_difference": -0.525, "mean_absolute_difference_as_percent_of_the_mean_size": 15.6, "mean_absolute_difference_in_changes_between_members_as_percent_of_their_mean_size": 36.6}}}, {"quantity": "formation energy from the elements at 0 K, with the Fermi level in mid-gap, in eV", "methods_and_checks": ["The guest comes from its element at 0 K, and any atom that it replaces returns to its own, so no compound limits their chemical potentials. The Fermi level is in the middle of HSE06's gap, and each method has its own lowest charge there. The elements have r²SCAN's structures and magnetic orders in each method, but for weak moments and moves worth under 0.05 eV, and any change that r²SCAN found in a larger supercell is added in each. Unless it's noted otherwise, the r²SCAN and rev-vdW-DF2 values are VASP's, shifted by our DFT code's difference from it on single points in r²SCAN. The HSE06 value comes from the same code and supercells as its levels, with no dispersion forces. The rev-vdW-DF2 value comes from single points in VASP on r²SCAN's structures and spins, at each charge within 0.5 eV of the lowest in r²SCAN. HSE06's and rev-vdW-DF2's formation energies haven't been checked against measurements."], "members": [{"member": "PbTiO3 (P4mm)", "note": "HSE06's value rests on elemental Ti, and a hybrid is poorly suited to a metal with partly filled d bands. The shift of VASP's values is 0.22 eV upwards.", "r²SCAN": 5.98, "HSE06": 6.08, "rev-vdW-DF2": 6.04}, {"member": "TiO2 (P4_2/mnm)", "note": "HSE06's value rests on elemental Ti, and a hybrid is poorly suited to a metal with partly filled d bands.", "r²SCAN": 4.74, "HSE06": 4.67, "rev-vdW-DF2": 4.91}, {"member": "BaTiO3 (P4mm)", "note": "HSE06's value rests on elemental Ti, and a hybrid is poorly suited to a metal with partly filled d bands. The host is probably unstable at 0 K.", "r²SCAN": 4.89, "HSE06": 5.0, "rev-vdW-DF2": 5.06}, {"member": "SrTiO3 (Pm-3m)", "note": "HSE06's value rests on elemental Ti, and a hybrid is poorly suited to a metal with partly filled d bands. The host is probably unstable at 0 K.", "r²SCAN": 4.86, "HSE06": 4.86, "rev-vdW-DF2": 5.09}, {"member": "TiO2 (I4_1/amd)", "note": "HSE06's value rests on elemental Ti, and a hybrid is poorly suited to a metal with partly filled d bands.", "r²SCAN": 4.66, "HSE06": 4.58, "rev-vdW-DF2": 4.85}, {"member": "BaTiO3 (R3m)", "note": "HSE06's value rests on elemental Ti, and a hybrid is poorly suited to a metal with partly filled d bands.", "r²SCAN": 4.97, "HSE06": 5.17, "rev-vdW-DF2": 5.12}, {"member": "Pb2ZrTiO6 (R3m)", "note": "HSE06's value rests on elemental Ti, and a hybrid is poorly suited to a metal with partly filled d bands. The shift of VASP's values is 0.21 eV upwards.", "r²SCAN": 5.15, "HSE06": 5.26, "rev-vdW-DF2": 5.3}], "agreement": {"margin": 0.1, "all methods": {"on_each_member's_sign": {"agree": 7, "disagree": 0}, "on_each_pair's_order": {"agree": 16, "disagree": 0, "too_close_to_tell": 5}}, "HSE06 against r²SCAN": {"on_each_member's_sign": {"agree": 7, "disagree": 0}, "on_each_pair's_order": {"agree": 17, "disagree": 0, "too_close_to_tell": 4}, "mean_difference": 0.0529, "mean_absolute_difference_as_percent_of_the_mean_size": 1.9, "mean_absolute_difference_in_changes_between_members_as_percent_of_their_mean_size": 26.8}, "rev-vdW-DF2 against r²SCAN": {"on_each_member's_sign": {"agree": 7, "disagree": 0}, "on_each_pair's_order": {"agree": 17, "disagree": 0, "too_close_to_tell": 4}, "mean_difference": 0.16, "mean_absolute_difference_as_percent_of_the_mean_size": 3.2, "mean_absolute_difference_in_changes_between_members_as_percent_of_their_mean_size": 12.5}}}]}